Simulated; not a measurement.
{"formula": "Hf6RhAl2", "space_group": "P-62m", "property": "plasma frequency and Fermi velocity", "method": {"name": "r²SCAN", "program": "The DFT code and BoltzTraP2 26.3.1", "known_error": "In our tests on 28 metals, its plasma frequencies missed the measured ones by 13% in the median and were mostly too high, most of all in the magnets Fe and FeSn, at 1.7 and 2.6 times the measured."}, "notes": ["BoltzTraP2 interpolated the bands from 285 irreducible k-points. The sums over the Fermi surface are at 300 K, without spin–orbit coupling. The plasma frequency is Drude's, unscreened. All electrons are taken to have one mean free path λ, which isn't calculated. Correlations that make electrons heavier are left out."], "structure": {"cell": {"a": 7.921, "c": 3.3}, "sites": [["Hf", "3f", 0.3991, 0, 0], ["Hf", "3g", 0.7379, 0, 0.5], ["Rh", "1a", 0, 0, 0], ["Al", "2d", "1/3", "2/3", 0.5]], "relaxed_in": "r²SCAN", "starting_structure": "a calculated one from the Alexandria database"}, "values": {"plasma_frequency_eV": 3.72, "rms_fermi_velocity_1e5_m_per_s": 3.52, "resistivity_times_mean_free_path_1e-16_ohm_m2": 13.8, "lowest_plasma_frequency_eV": 2.19, "highest_plasma_frequency_eV": 5.64, "resistivity_times_mean_free_path_along_best_axis_1e-16_ohm_m2": 6.84, "resistivity_times_mean_free_path_along_worst_axis_1e-16_ohm_m2": 27.9}, "ground_state": {"method": "r²SCAN", "program": "dft", "energy_above_hull_meV_per_atom": 0, "magnetic_order": "none"}, "notes_on_the_results": {"notes": ["The plasma frequency is 2.19 eV in the ab plane and 5.64 along c, with a root mean square of 3.72. On their own k-mesh, these sums have 0.85 states per eV and atom at the Fermi level.", "The resistivity times λ is 27.9 × 10⁻¹⁶ Ω m² in the ab plane and 6.84 along c, with a harmonic mean of 13.8."]}, "run_times": {"this_property": ["r²SCAN single point with band energies (9 atoms, 300 k-points, bands at 56 k-points): 25 s on 4 vCPUs (AMD EPYC).", "r²SCAN single point with band energies, 4 runs (9 atoms, 300 k-points): from 14 s (bands at 132 k-points) to 31 s (bands at 320 k-points) on 16 vCPUs (AMD EPYC), summing to 95 s.", "BoltzTraP2, band interpolation and Boltzmann transport, 3 runs (9 atoms, 9 bands): from 4 s (56 irreducible k-points) to 4 s (285 irreducible k-points) on 4 vCPUs (AMD EPYC), summing to 12 s.", "Together these used 28 vCPU-minutes."]}}